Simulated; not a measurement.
{"formula": "RaY2Si2O7F2", "space_group": "P-1", "property": "relaxed structure and formation energy", "method": {"name": "r²SCAN", "program": "dft", "known_error": "On oxides and halides in our tests, it missed measured formation enthalpies by 0.07 eV per atom and volumes by 1% on average."}, "notes": ["A learned potential took the relaxation's first steps, and DFT finished it. No distortion of lower symmetry was looked for, except any that an order of spins or orbitals brings, so the crystal may be unstable against one.", "The values with spin–orbit coupling rest on a further run, with no atom moved. All the others leave it out.", "The hull is built from a list of measured and predicted phases of these elements, in the same method. Most of those were relaxed by a learned potential and then loosely by DFT, which in a few left the potential's cell as it was.", "In our tests the cohesive energies of 22 transition metals missed by 0.4 eV per atom on average, and a compound carries its elements' errors in proportion.", "A label such as Y1 counts that element's sites, in the structure's order.", "Our list of phases has no other structure of this formula, so none was compared.", "Nearly all the compounds of Ra from which the hull is built are copies of like elements' compounds, so a missing competing phase is likelier than usual.", "Radium has no stable isotope, so this crystal is radioactive.", "The gap in r²SCAN is typically 20 to 30% too narrow, by our tests."], "structure": {"cell": {"a": 5.225, "b": 6.894, "c": 11.824, "alpha": 92.16, "beta": 102.53, "gamma": 111.54}, "sites": [["Ra", "2i", 0.0978, 0.3864, 0.2487], ["Y", "2i", 0.176, 0.1993, 0.6222], ["Y", "2i", 0.3188, 0.1931, 0.9546], ["Si", "2i", 0.269, 0.9333, 0.218], ["Si", "2i", 0.3714, 0.7522, 0.5659], ["O", "2i", 0.0279, 0.2643, 0.788], ["O", "2i", 0.1289, 0.8538, 0.5557], ["O", "2i", 0.1742, 0.0578, 0.1146], ["O", "2i", 0.291, 0.549, 0.6357], ["O", "2i", 0.3235, 0.0727, 0.3456], ["O", "2i", 0.4315, 0.7108, 0.4419], ["O", "2i", 0.4632, 0.1289, 0.7848], ["F", "2i", 0.2913, 0.8326, 0.9454], ["F", "2i", 0.3363, 0.4794, 0.0628]], "relaxed_in": "r²SCAN", "before_relaxation": {"source": "a guess, made by putting other elements into another crystal's structure, with its cell estimated from like compounds, by learned potentials and a fit to DFT's volumes", "space_group": "P-1", "cell": {"a": 5.244, "b": 6.943, "c": 11.864, "alpha": 92.29, "beta": 102.59, "gamma": 111.65}, "sites": [["Ra", "2i", 0.0823, 0.3879, 0.2451], ["Y", "2i", 0.1772, 0.1966, 0.6222], ["Y", "2i", 0.3166, 0.1924, 0.9539], ["Si", "2i", 0.2723, 0.9398, 0.2182], ["Si", "2i", 0.3689, 0.7493, 0.5642], ["O", "2i", 0.0272, 0.2564, 0.7884], ["O", "2i", 0.1318, 0.8553, 0.5545], ["O", "2i", 0.1798, 0.0644, 0.1153], ["O", "2i", 0.2839, 0.5446, 0.6318], ["O", "2i", 0.3268, 0.0779, 0.3456], ["O", "2i", 0.4303, 0.7096, 0.4406], ["O", "2i", 0.464, 0.1263, 0.7851], ["F", "2i", 0.2906, 0.8366, 0.9497], ["F", "2i", 0.3248, 0.4822, 0.0569]]}}, "values": {"formation_energy_eV_per_atom": -3.637, "energy_above_hull_meV_per_atom": 0, "cohesive_energy_eV_per_atom": 6.54, "band_gap_eV": 5.64, "gap_is_direct": true, "least_direct_gap_eV": 5.64, "density_g_per_cm3": 5.28, "volume_Å3_per_atom": 13.7, "magnetic_order": "none", "formation_energy_with_spin_orbit_eV_per_atom": -3.637, "band_gap_with_spin_orbit_eV": 5.64, "least_direct_gap_with_spin_orbit_eV": 5.64, "dimensions_of_bonding": 3, "is_polar": false, "nearest_neighbours_Å": {"Si–O": 1.6, "Y–F": 2.19, "Y–O": 2.22, "Ra–F": 2.67}, "neighbours": {"Ra": "2 F at 2.67 and 2.74 Å and 7 O at 2.75 to 3.09 Å [1 more O at 3.38 Å]", "Y1": "7 O (6 at 2.22 to 2.39 and 1 at 2.71 Å) [1 more O at 3.39 Å]", "Y2": "4 F at 2.19 to 2.43 Å and 4 O at 2.29 to 2.45 Å [distorted YF₄O₄ triangular dodecahedron]", "Si1 and Si2": "4 O at 1.60 to 1.69 Å [SiO₄ tetrahedron, angles 102 to 117°]", "O1 and O3": "1 Si at 1.61 to 1.63 Å, 2 Y at 2.29 to 2.45 Å and 1 Ra at 2.75 to 2.91 Å", "O2": "1 Si at 1.64 Å, 2 Y at 2.27 and 2.39 Å and 1 Ra at 3.09 Å", "O4": "1 Si at 1.62 Å, 1 Y at 2.25 Å and 2 Ra at 2.83 and 3.05 Å", "O5": "2 Si at 1.67 and 1.69 Å (130° apart), 1 Y at 2.71 Å and 1 Ra at 2.98 Å", "O6": "1 Si at 1.60 Å, 1 Y at 2.22 Å and 1 Ra at 2.88 Å", "O7": "1 Si at 1.61 Å and 2 Y at 2.35 and 2.37 Å", "F1 and F2": "2 Y at 2.19 to 2.43 Å and 1 Ra at 2.67 to 2.74 Å"}, "shortest_distances_of_other_pairs_Å": {"Si–Si": 3.04, "Y–Si": 3.09, "Ra–Si": 3.54, "Y–Y": 3.56, "Ra–Y": 3.75}, "lowest_mixture_of_other_formulas": [{"formula": "RaY2Si3O10", "space_group": "P2_1/m", "share_of_atoms": 0.686, "formation_energy_eV_per_atom": -3.427, "structure_is_by_analogy": true}, {"formula": "Ra4Y3F17", "space_group": "P1", "share_of_atoms": 0.137, "formation_energy_eV_per_atom": -4.315, "structure_is_by_analogy": true}, {"formula": "Y2SiO5", "space_group": "C2/c", "share_of_atoms": 0.114, "formation_energy_eV_per_atom": -3.656, "structure_is_from": "the Materials Project"}, {"formula": "RaY2F8", "space_group": "C2/m", "share_of_atoms": 0.063, "formation_energy_eV_per_atom": -4.411, "structure_is_by_analogy": true}], "energy_above_that_mixture_meV_per_atom": 0}, "notes_on_the_results": {"notes": ["Through its 7 O and 2 F, Ra shares edges with 5 Y and 3 Si, and corners with 2 Ra, 4 Y and 2 Si. Through its 7 O, Y1 shares edges with 3 Ra, 2 Y and 1 Si, and corners with 1 Ra and 6 Si. Through its 4 O and 4 F, Y2 shares edges with 2 Ra, 4 Y and 1 Si, and corners with 3 Ra and 2 Si. Through its 4 O, Si1 shares edges with 1 Ra and 2 Y, and corners with 1 Ra, 3 Y and 1 Si (Si–O–Si 130°). Through its 4 O, Si2 shares edges with 2 Ra, and corners with 1 Ra, 5 Y and 1 Si (Si–O–Si 130°).", "The formation energy is relative to bcc Ra, hcp Y (ferromagnetic in r²SCAN, unlike the real metal; the moments lower that metal by about 40 meV per Y atom), diamond Si, O₂ molecules and F₂ molecules.", "The relaxed crystal is itself among the listed phases, one built by analogy with a form of BaY₂Si₂O₇F₂.", "No moments survive from a start with parallel spins.", "The band gap is direct, at Γ. The valence bands are as high at the zone-boundary point k = (0, 0, 0.5), to within 0.01 eV. Here k is in the reciprocal axes of the conventional cell."]}, "run_times": {"relaxation_and_ground_state": ["The learned potential PET-MAD, first guess at the structure, which DFT may not use (28 atoms): 23 s on 4 vCPUs (AMD EPYC).", "r²SCAN single point, 2 runs (28 atoms): 31 s (30 k-points, spin-polarised) and 59 s (112 k-points) on 16 vCPUs (Intel Xeon).", "r²SCAN single point (28 atoms, 18 k-points): 37 s on 4 vCPUs (Intel Xeon).", "r²SCAN relaxation (28 atoms, 30 k-points, 11 steps): 2.3 min on 16 vCPUs (Intel Xeon).", "r²SCAN single point with band energies, 2 runs (28 atoms, 30 k-points): 10 s (bands at 29 k-points) and 38 s (bands at 106 k-points) on 16 vCPUs.", "r²SCAN+SOC single point with band energies (28 atoms, 18 k-points, bands at 14 k-points): 4.2 min on 16 vCPUs (Intel Xeon).", "Together these used 2.4 vCPU-hours."]}}